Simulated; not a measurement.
{"film": "amorphous MgAl₂O₄", "guest": "Ge", "method": "Plane-wave PAW DFT in our DFT code, at Γ, in fixed periodic cells with one added atom of the guest. Many starts were proposed by a learned potential, and r²SCAN found every structure here, with a cutoff of 330 eV, coarse grids and a held total spin. Energies are single points at those structures, with a free spin and the program's search for lower electronic states, in r²SCAN, r²SCAN+rVV10 and PBEsol at 570 eV, and in HSE06 and DD-PBE0 at 510 eV. (The cutoffs are smooth, and the program's warnings quote their upper ends, 10% higher.) Another method may prefer another site, spin or path than r²SCAN's. DD-PBE0 is PBE0 with 1/ε∞ of exact exchange, here 0.36. A full shell with a wide gap was tested for a magnetic state only in r²SCAN. There is no spin–orbit coupling, and no thermal or zero-point term. A cell's highest filled and lowest empty Kohn–Sham levels are given where they lie at the guest, shifted for its images, which can put them outside the gap.", "cells": "The film is modelled by 6 periodic cells, with no surface, which were chosen from 8 for a low energy and a wide gap. First the learned potential PET-MAD-S 1.6 quenched them from the melt at a median rate of about 60 K/ps, with springs to keep hot anions from pairing. r²SCAN, in an earlier build of our DFT code, then aged each by keeping whichever of over 100 local disturbances lowered it, and r²SCAN+rVV10 relaxed it to zero stress. This record uses 2 of them.", "check_against_measurements": "We found no measured energy of solution or charge level to check these against. Ten ions' bonds in silica, two silicate glasses and As₂Se₃ were a mean of 3.7% from those in X-ray absorption, and mostly too long, which missed our mark of 3%. The measured ions have compensating charges nearby, which these lack, and six are in a glass of another composition.", "known_errors": "Cells scatter by a median 0.14 eV, and in 10 trials another seed's first search moved the stablest energy by a mean of 0.15 eV (each about 6% of a typical one), and at worst by 0.65 eV. In cells four times as large, 9 energies at charge +1 moved by a mean of 0.02 eV (about 1%), 16 at +2 by 0.10 eV (2%), and 10 at higher charges by 0.25 eV (5%), and at worst by 0.53 eV. About a tenth of charged sites have a potential that is centred away from the guest, and can be further off. VASP's r²SCAN, at the same structures, differed from 21 energies of solution by a mean of 0.04 eV (1.5%). A search twice as hard found a site over 0.1 eV lower for 16 of 81 charges, and ended that much higher for 3. Real films have rarer and deeper sites, and other defects, than a few small cells do, and their density may differ.", "film_alone": {"atoms_in_a_cell": {"Al": 30, "Mg": 15, "O": 60}, "density_g_per_cm3": 3.11, "r²SCAN_permittivity_at_Γ_as_a_median_of_three_cells": {"static": 8.49, "optical": 2.79}, "gap_at_Γ_eV": {"r²SCAN": 4.29, "r²SCAN+rVV10": 4.22, "PBEsol": 3.54, "HSE06": 5.33, "DD-PBE0": 7.17}}, "definitions": "An energy of solution is that of moving one atom from its own crystal (diamond-type Ge, relaxed in each semilocal method on a dense mesh), or from the vacuum, to the lowest site found in a cell. Any electrons go to or from the middle of that method's gap. A real contact sets another Fermi level, and each eV higher adds the charge × 1 eV, so a negative energy needn't mean that the metal dissolves. A charge is the whole cell's, and needn't be the guest's oxidation state. Its images are corrected by Kumagai and Oba's scheme. Charges from 0 to +4 were tried. A learned potential relaxed over 100 starts in a cell, in its voids and its bonds, and at each charge r²SCAN relaxed the lowest few and some others. In cell 1 r²SCAN also started from low sites found there for Fe, Co and Ti. In cell 2 r²SCAN also started from low sites found there for Ta, Sn and W. The guest replaces no atom, so a slow reaction with the film could end lower. A charge has values only if r²SCAN leaves no loose electron, hole or spin in the film in at least half of the cells, though the film's own bonds may take up or give a pair of electrons. A level under 0 or over the gap lies in a band. Two of the film's atoms count as bonded up to 0.33 Å over their covalent radii's sum, unless both are Si, Ge, B or P and they share two or more N, O or C neighbours. A bond is listed as broken or made only if their distance also changes by over 0.5 Å, and a metal's contacts with metals, Si or Ge aren't listed.", "stablest_charge_at_mid-gap": {"r²SCAN": "+2", "r²SCAN+rVV10": "+2", "PBEsol": "+2", "HSE06": "+2", "DD-PBE0": "+2"}, "its_mean_energy_of_solution_eV": {"from_its_crystal": {"r²SCAN": 1.81, "r²SCAN+rVV10": 1.54, "PBEsol": 1.13}, "from_the_free_atom": {"r²SCAN": -2.07, "r²SCAN+rVV10": -2.52, "PBEsol": -3.02, "HSE06": -2.47, "DD-PBE0": -2.81}}, "references'_moments_μB": {"the_free_atom": 2.0}, "mean_charge_levels_over_the_valence_edge_eV": {"r²SCAN": {"+4/+2": 1.0, "+2/+1": 3.03, "+1/0": 3.07}, "r²SCAN+rVV10": {"+4/+2": 0.98, "+2/+1": 3.03, "+1/0": 3.07}, "PBEsol": {"+4/+2": 0.71, "+2/0": 2.83}, "HSE06": {"+4/+2": 1.89, "+2/0": 3.87}, "DD-PBE0": {"+4/+2": 3.03, "+2/0": 4.94}}, "methods_agree_on": {"the_stablest_charge": true, "the_sign_from_its_crystal": true, "the_sign_from_the_free_atom": true}, "by_charge": {"0": {"mean_from_its_crystal_eV": {"r²SCAN": 3.62, "r²SCAN+rVV10": 3.43, "PBEsol": 3.25}, "mean_from_the_free_atom_eV": {"r²SCAN": -0.26, "r²SCAN+rVV10": -0.63, "PBEsol": -0.9, "HSE06": -0.06, "DD-PBE0": -0.1}, "r²SCAN_lowest_sites": {"cell 1": {"from_its_crystal_eV": 4.01, "film's_bonds_changed": {"broken": {"Al–O": 3, "Mg–O": 1}, "made": {"Al–O": 2, "Mg–O": 2}}, "neighbours_Å": "O 1.97, O 1.99, Al 2.51, Mg 3.01, Mg 3.04", "guest's_Bader_charge_e": -0.07, "cell's_moment_μB": 0, "highest_filled_level": {"over_the_film's_valence_edge_eV": 2.64, "share_on_the_guest": 0.44}, "atoms_within_3.6_Å_of_the_guest_xyz": "O 0.03 -1.89 0.56; O 1.30 0.95 1.17; Al 1.08 -0.68 -2.16; Al 0.24 2.33 1.32; O -0.86 -0.53 -2.52; O -0.23 2.82 -0.27; Al 0.98 -1.92 2.08; Mg 1.24 2.31 -1.47; Mg -1.86 2.15 -1.07; Al -2.44 -0.72 -1.69; O 2.52 -1.47 1.35; Al -1.41 -2.88 0.38; O 2.57 -1.47 -1.49; O 1.40 0.97 -2.92; O -2.61 -2.11 -0.61; O -0.10 -1.14 3.22; Mg 3.22 0.51 1.08; O -3.21 0.71 -1.00; O -0.69 1.99 2.82"}, "cell 2": {"from_its_crystal_eV": 3.22, "film's_bonds_changed": {"broken": {"Al–O": 2}}, "neighbours_Å": "O 2.06, O 2.10, Al 2.52", "guest's_Bader_charge_e": 0.02, "cell's_moment_μB": 0, "highest_filled_level": {"over_the_film's_valence_edge_eV": 2.0, "share_on_the_guest": 0.44}, "atoms_within_3.6_Å_of_the_guest_xyz": "O 1.57 1.32 -0.08; O -0.06 0.40 2.06; Al 1.70 -1.81 0.45; O -1.05 -0.28 -2.68; Mg 1.96 0.86 1.96; Al -2.33 0.61 -1.84; O -3.05 0.56 -0.23; O 1.62 -0.04 -2.67; Al 2.52 1.00 -1.67; Al -1.19 -0.76 2.86; Al 1.03 3.05 -0.11; O -2.21 -1.75 1.76; Al -0.59 2.22 2.46; O -0.34 3.24 1.00; Mg -3.14 -1.41 0.04; O 3.05 -0.89 1.34; O 0.24 -2.87 -1.94; Al -1.09 -2.02 -2.69; O 2.78 -1.98 -0.94; O 0.95 -3.32 0.85"}}}, "+1": {"mean_from_its_crystal_eV": {"r²SCAN": 2.69, "r²SCAN+rVV10": 2.46, "PBEsol": 2.25}, "mean_from_the_free_atom_eV": {"r²SCAN": -1.18, "r²SCAN+rVV10": -1.6, "PBEsol": -1.9, "HSE06": -1.21, "DD-PBE0": -1.38}, "r²SCAN_lowest_sites": {"cell 1": {"from_its_crystal_eV": 3.14, "charge_correction_in_that_eV": 0.23, "film's_bonds_changed": {"made": {"Mg–O": 1}}, "neighbours_Å": "O 1.94, O 2.02, Al 2.63, Al 2.71", "guest's_Bader_charge_e": 0.6, "cell's_moment_μB": 1.0, "guest's_Hirshfeld_moment_μB": 0.47, "highest_filled_level": {"over_the_film's_valence_edge_eV": 2.32, "share_on_the_guest": 0.45}, "lowest_empty_level": {"over_the_film's_valence_edge_eV": 3.82, "share_on_the_guest": 0.4}, "atoms_within_3.6_Å_of_the_guest_xyz": "O -0.73 -0.82 1.59; O -1.66 -0.70 -0.91; O 0.66 2.48 0.21; Al 2.51 -0.69 -0.38; Al -0.72 2.45 -0.94; Al -2.03 -1.88 0.78; O 2.45 -0.62 1.50; O -1.28 1.38 -2.26; Al -2.88 0.54 -0.41; Al -1.21 -0.36 -2.77; O 2.02 -0.85 -2.18; O 1.81 -2.49 -0.34; O -2.28 2.10 0.09; Mg 1.11 -1.70 2.45; O 2.91 1.06 -0.74; Al -1.03 0.21 3.07; Al 2.39 2.55 -0.05; Al 1.15 -2.47 -2.19; O -0.57 -2.05 -2.86; O -3.42 -0.70 0.81; O -1.53 -3.24 -0.22"}, "cell 2": {"from_its_crystal_eV": 2.24, "charge_correction_in_that_eV": 0.23, "film's_bonds_changed": "none", "neighbours_Å": "O 2.05, O 2.08", "guest's_Bader_charge_e": 0.69, "cell's_moment_μB": 1.0, "guest's_Hirshfeld_moment_μB": 0.57, "highest_filled_level": {"over_the_film's_valence_edge_eV": 2.33, "share_on_the_guest": 0.57}, "atoms_within_3.6_Å_of_the_guest_xyz": "O 1.44 1.45 -0.09; O -0.13 0.49 2.02; Mg 1.90 0.99 1.91; O -1.22 -0.11 -2.65; O 1.45 0.08 -2.63; O -2.95 0.69 -0.24; Al 2.36 1.19 -1.71; Al -1.31 -0.64 2.84; Al -2.52 0.80 -1.93; Al 0.89 3.19 -0.10; O 0.09 -2.73 -1.97; O 2.67 -1.93 -0.72; O -2.36 -1.65 1.78; Mg -3.18 -1.25 0.03; Al -0.68 2.32 2.45; Al 2.29 -2.39 1.03; O 3.11 -0.68 1.38; O 0.79 -3.28 0.92; Al -1.23 -1.87 -2.73; O -0.46 3.37 1.00"}}}, "+2": {"mean_from_its_crystal_eV": {"r²SCAN": 1.81, "r²SCAN+rVV10": 1.54, "PBEsol": 1.13}, "mean_from_the_free_atom_eV": {"r²SCAN": -2.07, "r²SCAN+rVV10": -2.52, "PBEsol": -3.02, "HSE06": -2.47, "DD-PBE0": -2.81}, "r²SCAN_lowest_sites": {"cell 1": {"from_its_crystal_eV": 2.52, "charge_correction_in_that_eV": 0.87, "film's_bonds_changed": {"broken": {"Mg–O": 2}}, "neighbours_Å": "O 1.90, O 1.94, O 1.94, Al 2.56", "guest's_Bader_charge_e": 1.26, "cell's_moment_μB": 0, "highest_filled_level": {"over_the_film's_valence_edge_eV": -0.34, "share_on_the_guest": 0.3}, "atoms_within_3.6_Å_of_the_guest_xyz": "O -0.88 -0.44 1.63; O 0.83 -1.74 -0.23; O -1.73 -0.28 -0.83; Al 2.54 -0.09 -0.33; O 2.31 -0.24 1.51; Al -2.20 -1.52 0.87; O 0.48 2.81 0.25; O 1.98 -0.50 -2.03; Mg 0.96 -1.30 2.57; Al -1.38 0.08 -2.73; Al 0.91 -2.01 -2.16; Al -2.99 0.94 -0.37; Al -0.83 2.91 -0.92; O -1.41 1.80 -2.18; O -1.72 -2.86 -0.16; O -0.77 -1.61 -2.83; O 2.88 1.60 -0.72; Al -1.20 0.63 3.10; O -2.33 2.47 0.17"}, "cell 2": {"from_its_crystal_eV": 1.09, "charge_correction_in_that_eV": 0.74, "film's_bonds_changed": {"broken": {"Al–O": 2, "Mg–O": 7}, "made": {"Al–O": 2, "Mg–O": 4}}, "neighbours_Å": "O 1.90, O 2.00, O 2.02", "guest's_Bader_charge_e": 1.33, "cell's_moment_μB": 0, "highest_filled_level": {"over_the_film's_valence_edge_eV": -0.22, "share_on_the_guest": 0.42}, "atoms_within_3.6_Å_of_the_guest_xyz": "O 0.78 1.57 0.72; O 0.70 0.29 -1.85; O 1.51 -1.33 0.16; O -2.00 0.01 -2.13; O -0.75 -2.58 -1.29; Al 3.08 -0.52 0.46; Mg 1.31 1.24 2.59; Al 2.19 1.25 -1.91; Al 1.52 -2.13 1.89; Mg 0.81 -2.06 -2.40; Al -0.54 0.45 -3.22; O -0.51 0.62 3.20; O 2.50 -0.41 2.16; Al -2.18 -1.72 -1.86; Al 0.30 3.28 0.63; O -3.20 0.93 0.50; O 3.24 0.81 -0.58; O 0.05 -3.03 1.67; Al -3.12 1.01 -1.24"}}}, "+3": {"mean_from_its_crystal_eV": {"r²SCAN": 3.59, "r²SCAN+rVV10": 3.29, "PBEsol": 2.83}, "mean_from_the_free_atom_eV": {"r²SCAN": -0.29, "r²SCAN+rVV10": -0.77, "PBEsol": -1.32, "HSE06": -1.0, "DD-PBE0": -1.54}, "r²SCAN_lowest_sites": {"cell 1": {"from_its_crystal_eV": 3.91, "charge_correction_in_that_eV": 1.54, "film's_bonds_changed": {"broken": {"Mg–O": 5}, "made": {"Mg–O": 5}}, "neighbours_Å": "O 1.90, O 1.91, O 2.00, O 2.02", "guest's_Bader_charge_e": 1.85, "cell's_moment_μB": 1.0, "guest's_Hirshfeld_moment_μB": 0.36, "highest_filled_level": {"over_the_film's_valence_edge_eV": 0.93, "share_on_the_guest": 0.34}, "lowest_empty_level": {"over_the_film's_valence_edge_eV": 2.07, "share_on_the_guest": 0.3}, "atoms_within_3.6_Å_of_the_guest_xyz": "O -1.29 1.40 0.04; O 0.30 -0.59 -1.79; O 1.63 1.15 -0.19; O 0.76 -0.35 1.83; O -1.15 -2.01 1.25; Al -0.01 1.05 2.61; Mg 1.99 0.44 -2.06; O -2.31 -1.06 -1.42; Al -2.66 0.71 -1.07; O 0.49 2.54 1.78; O 2.25 -2.14 -0.51; Al -1.15 -0.50 -2.91; Mg 0.87 -2.52 -1.74; Al 0.29 -2.15 2.37; Al 1.34 2.93 0.24; O -1.68 1.18 -2.53; Al 3.03 0.77 1.05; O -1.77 0.66 2.84; O -3.45 0.12 0.47"}, "cell 2": {"from_its_crystal_eV": 3.26, "charge_correction_in_that_eV": 1.8, "film's_bonds_changed": {"broken": {"Al–O": 2, "Mg–O": 9}, "made": {"Al–O": 2, "Mg–O": 4}}, "neighbours_Å": "O 1.81, O 1.84, O 1.84", "guest's_Bader_charge_e": 1.85, "cell's_moment_μB": 1.0, "guest's_Hirshfeld_moment_μB": 0.5, "highest_filled_level": {"over_the_film's_valence_edge_eV": -1.17, "share_on_the_guest": 0.36}, "lowest_empty_level": {"over_the_film's_valence_edge_eV": 0.39, "share_on_the_guest": 0.47}, "atoms_within_3.6_Å_of_the_guest_xyz": "O 0.50 1.52 0.86; O 1.30 -1.26 0.31; O 0.53 0.32 -1.73; O -0.87 -2.41 -1.05; O -2.12 0.01 -1.91; Al 2.06 1.26 -1.82; Al 2.94 -0.49 0.64; O 3.02 0.83 -0.43; Mg 1.10 1.23 2.77; Mg 0.60 -2.13 -2.34; Al -0.75 0.44 -3.11; Al 1.33 -2.14 2.07; O 2.31 -0.43 2.31; Al 0.06 3.28 0.75; Al -2.36 -1.72 -1.70; O -0.71 0.58 3.31; O -3.29 0.90 0.65; O -0.15 -3.00 1.81"}}}, "+4": {"mean_from_its_crystal_eV": {"r²SCAN": 4.11, "r²SCAN+rVV10": 3.79, "PBEsol": 3.26}, "mean_from_the_free_atom_eV": {"r²SCAN": 0.23, "r²SCAN+rVV10": -0.27, "PBEsol": -0.89, "HSE06": -0.91, "DD-PBE0": -1.7}, "r²SCAN_lowest_sites": {"cell 1": {"from_its_crystal_eV": 4.08, "charge_correction_in_that_eV": 2.76, "film's_bonds_changed": {"broken": {"Mg–O": 5}, "made": {"Mg–O": 5}}, "neighbours_Å": "O 1.80, O 1.80, O 1.88, O 1.93, O 2.07", "guest's_Bader_charge_e": 2.46, "cell's_moment_μB": 0, "atoms_within_3.6_Å_of_the_guest_xyz": "O -1.21 1.34 -0.01; O 0.27 -0.56 -1.69; O 0.85 -0.11 1.67; O -0.83 -1.55 0.81; O 1.64 1.22 -0.30; Al 0.01 1.25 2.49; Al 0.41 -1.91 2.22; O -2.34 -0.93 -1.56; Mg 1.96 0.54 -2.17; Al -2.66 0.85 -1.22; O 2.28 -2.04 -0.59; Al -1.11 -0.40 -2.97; O 0.49 2.72 1.64; Mg 0.94 -2.48 -1.84; Al 1.38 3.01 0.10; Al 3.05 0.89 0.94; O -1.73 0.79 2.72; O -1.60 1.30 -2.61; O -3.48 0.30 0.30"}, "cell 2": {"from_its_crystal_eV": 4.13, "charge_correction_in_that_eV": 2.87, "film's_bonds_changed": {"broken": {"Al–O": 3, "Mg–O": 6}, "made": {"Al–O": 2, "Mg–O": 6}}, "neighbours_Å": "O 1.79, O 1.89, O 1.90, O 1.90, O 1.98", "guest's_Bader_charge_e": 2.43, "cell's_moment_μB": 0, "atoms_within_3.6_Å_of_the_guest_xyz": "O -0.56 0.20 -1.69; O -1.63 -0.81 0.51; O 1.45 -1.16 -0.41; O 1.47 0.79 0.91; O -0.84 1.43 1.08; Al -2.51 1.13 0.50; Mg 0.72 2.69 0.79; Al -0.99 1.91 -2.01; O 0.39 2.70 -1.20; Mg -0.73 -2.10 2.07; Mg 1.23 0.17 2.88; Al 3.13 0.18 0.45; Al 1.90 -2.34 0.97; O 0.29 -3.19 0.65; O -0.73 -0.36 3.19; Al 1.94 -1.74 -2.07; O -2.39 2.18 -0.94; O 1.26 -1.87 2.54; Mg -1.09 -1.49 -2.90; O 0.43 -2.63 -2.29"}}}}, "run_times": ["the guest's starting places, by geometry alone, 2 runs: 5 to 7 s each on 4 vCPUs (AMD EPYC 9755).", "relaxations with a learned potential, and not DFT, 20 runs (106 atoms): 4 to 21 s each on one shared H100.", "relaxations at each charge, in r²SCAN at the searches' cutoff, in our DFT code, 2 runs (106 atoms): 108 to 111 s each on one H100.", "relaxations at each charge, in r²SCAN at the searches' cutoff, in our DFT code, 11 runs (106 atoms): 141 to 465 s each on 4 vCPUs (AMD EPYC 9755).", "relaxations of the film with the guest taken out, in r²SCAN at the searches' cutoff, in our DFT code, 6 runs (105 atoms): 90 to 389 s each on 4 vCPUs (AMD EPYC 9755).", "single points in r²SCAN, with the search for lower states, in our DFT code, 6 runs (105 atoms): 40 to 135 s each on 8 vCPUs (AMD EPYC 9755).", "single points in r²SCAN, then r²SCAN+rVV10, then PBEsol, with the search for lower states, in our DFT code, 12 runs (105 to 106 atoms): 49 to 308 s each on 8 vCPUs (AMD EPYC, AMD EPYC 9755).", "single points in HSE06, then DD-PBE0, with the search for lower states, in our DFT code, 2 runs (105 atoms): 14 to 19 s each on one H200.", "single points in HSE06, then DD-PBE0, with the search for lower states, in our DFT code, 10 runs (106 atoms): 14 to 39 s each on one H100.", "the free atom in r²SCAN, in our DFT code (1 atoms): 193 s on 8 vCPUs (AMD EPYC).", "the free atom in r²SCAN+rVV10, in our DFT code (1 atoms): 156 s on 8 vCPUs (AMD EPYC).", "the free atom in PBEsol, in our DFT code (1 atoms): 48 s on 8 vCPUs (AMD EPYC).", "the free atom in HSE06, in our DFT code (1 atoms): 116 s on 8 vCPUs (AMD EPYC).", "the free atom in DD-PBE0, in our DFT code (1 atoms): 118 s on 8 vCPUs (AMD EPYC).", "the guest's own crystal, relaxed in r²SCAN, in our DFT code (2 atoms): 9 s on 8 vCPUs (AMD EPYC).", "the guest's own crystal, relaxed in r²SCAN+rVV10, in our DFT code (2 atoms): 16 s on 8 vCPUs (AMD EPYC).", "the guest's own crystal, relaxed in PBEsol, in our DFT code (2 atoms): 8 s on 8 vCPUs (AMD EPYC)."]}